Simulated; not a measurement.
{"formula": "In7Sn5Bi", "space_group": "Cm", "property": "Bader charges", "method": {"name": "r²SCAN, with Bader's analysis of the density", "program": "our DFT code", "known_error": "In our tests on over 100 crystals, our DFT code's and VASP's mean charges of an element differed by 0.01 e in the median, and by about 0.3 e at most, in perchlorates, where our DFT code's match a calculation with all the electrons."}, "notes": ["Sites are numbered by element in the order of the structure's list, and are given only where an element's atoms differ by 0.05 e or more.", "A Bader charge is not an oxidation state: in a salt it's usually smaller, and in an alloy it also counts how the atoms share the space.", "Our own script averages the atoms' charges, and gives any maximum of the density on a bond between two like atoms of a non-metal or metalloid to those atoms.", "Electrons between the atoms, as in an electride, count as an atom's unless the density has a maximum there.", "The values leave out spin–orbit coupling.", "The remaining notes are on the crystal's structure and ground state.", "r²SCAN puts grey tin, the reference for Sn, about 0.1 eV per atom too far below white tin, the metal (against the real difference in Mehl et al., arXiv:2010.07168). So a metal's formation energy can be about 0.1 eV too high for each Sn atom, as our fit to measured intermetallics also finds, with a wide scatter. That changes its energy above the hull only where elemental Sn is a competing phase."], "caution": "The crystal's structure or ground state is in some doubt; see the notes after the results.", "values": {"mean_charges_e": {"In": 0.09, "Sn": -0.08, "Bi": -0.23}, "charges_of_unlike_sites_e": {"In1": 0.12, "In2": 0.05, "In3": 0.03, "In4": 0.14, "In5": 0.07, "Sn1": 0.02, "Sn2": -0.17, "Sn3": -0.04}, "mean_basin_volumes_Å3": {"In": 26.5, "Sn": 29.5, "Bi": 33.7}}, "structure": {"cell": {"a": 13.829, "b": 12.896, "c": 4.572, "beta": 116.05}, "sites": [["In", "2a", 0, 0, 0], ["In", "2a", 0.1723, 0, 0.6883], ["In", "2a", 0.4357, 0, 0.9671], ["In", "4b", 0.4081, 0.2751, 1.0605], ["In", "4b", 0.3095, 0.1278, 0.352], ["Sn", "2a", 0.5965, 0, 0.6671], ["Sn", "4b", 0.0798, 0.2102, 0.8157], ["Sn", "4b", 0.1957, 0.3249, 0.4606], ["Bi", "2a", 0.8233, 0, 0.2707]], "relaxed_in": "r²SCAN", "starting_structure": "a calculated one from the Alexandria database"}, "ground_state": {"method": "r²SCAN", "program": "our DFT code", "energy_above_hull_meV_per_atom": 84, "magnetic_order": "none"}, "notes_on_the_results": {"notes": ["The remaining notes are on the crystal's structure and ground state.", "The crystal's relaxation moved far from the starting structure."]}, "run_times": {"this_property": ["Our DFT code, r²SCAN single point with Bader charges (13 atoms, 264 k-points): 36 s on 16 vCPUs (AMD EPYC)."]}}